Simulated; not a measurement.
{"formula": "MnRuAs6", "space_group": "C2/m", "property": "electric field gradients and quadrupole couplings", "method": {"name": "r²SCAN", "program": "dft", "known_error": "In our tests on 74 crystals, none a known magnet or with a U, 83 quadrupole couplings lay typically 10% from the measured ones, but small ones can be far off, and in four salts with nearly degenerate d orbitals Fe's Mössbauer splittings were mostly 1.6 to 3 times too large."}, "notes": ["The gradients are for atoms at rest. Vzz is the tensor's principal value of largest size. A coupling is the size of eQVzz/h, for the isotope's tabulated quadrupole moment Q (Stone, IAEA, INDC(NDS)-0833, 2021). A site's number counts its element's sites in the structure's order.", "The gradients are those of the magnetic state, whose order, uneven filling of the orbitals or slight distortion can give a site a gradient or an asymmetry that the structure's symmetry forbids. Where it makes a site's atoms differ, the largest is given. An NQR line leaves out the hyperfine field of that order, which would split it.", "The remaining notes are on the crystal's structure and ground state.", "r²SCAN can give a metal moments that are too large, or that the real one lacks, and can choose the wrong order."], "caution": "Some of these results are doubtful; see the notes after them.", "structure": {"cell": {"a": 12.097, "b": 8.551, "c": 8.574, "beta": 134.88}, "sites": [["Mn", "4e", 0.25, 0.25, 0], ["Ru", "4f", 0.25, 0.25, 0.5], ["As", "4i", 0.1428, 0, 0.7867], ["As", "4i", 0.1594, 0, 0.5145], ["As", "8j", 0.0049, 0.355, 0.355], ["As", "8j", 0.1444, 0.1503, 0.15]], "relaxed_in": "r²SCAN", "starting_structure": "a calculated one from the Alexandria database"}, "values": {"sites": {"Mn": {"Vzz_1e21_V_per_m2": 1.3, "asymmetry": 0.29, "isotope": "55Mn", "quadrupole_coupling_size_MHz": 10.4, "highest_NQR_line_MHz": 3.06}, "Ru": {"Vzz_1e21_V_per_m2": 1.16, "asymmetry": 0.41, "isotope": "101Ru", "quadrupole_coupling_size_MHz": 12.9, "highest_NQR_line_MHz": 3.75}, "As1": {"Vzz_1e21_V_per_m2": -10.1, "asymmetry": 0.58, "Vzz_axis": "along b", "isotope": "75As", "quadrupole_coupling_size_MHz": 76.3, "highest_NQR_line_MHz": 40.2}, "As2": {"Vzz_1e21_V_per_m2": -23.0, "asymmetry": 0.63, "Vzz_axis": "along b", "isotope": "75As", "quadrupole_coupling_size_MHz": 173, "highest_NQR_line_MHz": 91.9}, "As3": {"Vzz_1e21_V_per_m2": -16.8, "asymmetry": 0.61, "Vzz_axis": "at 22° to its shortest bond (to Ru)", "isotope": "75As", "quadrupole_coupling_size_MHz": 126, "highest_NQR_line_MHz": 66.9}, "As4": {"Vzz_1e21_V_per_m2": -16.8, "asymmetry": 0.62, "Vzz_axis": "at 24° to its shortest bond (to Ru)", "isotope": "75As", "quadrupole_coupling_size_MHz": 126, "highest_NQR_line_MHz": 66.9}}}, "ground_state": {"method": "r²SCAN", "program": "dft", "energy_above_hull_meV_per_atom": 21, "magnetic_order": "ferromagnetic", "kind_of_order_is_decided_in_this_method": false}, "notes_on_the_results": {"notes": ["By Löwdin's projections, As2's p orbital along the axis of Vzz holds 1.29 electrons, and the two across it 0.99 each on average; As3's p orbital along the axis of Vzz holds 1.30 electrons, and the two across it 1.05 each on average; As4's p orbital along the axis of Vzz holds 1.30 electrons, and the two across it 1.05 each on average. These counts move charge from anions to cations, so they compare only between sites with like neighbours, and to about 0.03 electron. In our tests such counts followed large changes of a gradient, but not always those of about 10%.", "At Mn and Ru, a coarser mesh of k-points may change the gradient by up to a quarter, or by 0.04 × 10²¹ V/m² where it is small.", "The remaining notes are on the crystal's structure and ground state.", "The magnetic order is undecided, since the lowest states are too close to rank with confidence."]}, "run_times": {"this_property": ["r²SCAN single point with electric field gradients, 2 runs (16 atoms, spin-polarised): 68 s (256 k-points) and 4.6 min (648 k-points) on 16 vCPUs.", "r²SCAN single point (16 atoms, 256 k-points, spin-polarised): 67 s on 16 vCPUs (AMD EPYC).", "Together these used 1.8 vCPU-hours."]}}